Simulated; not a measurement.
{"formula": "FrY2F7", "space_group": "Cmmm", "property": "band gap", "method": {"name": "HSE06, without phonons or spin–orbit coupling, but for the values that name the coupling", "program": "dft"}, "notes": ["The change that spin–orbit coupling makes to the gap is from HSE06 made self-consistent with it.", "Coordinates of k are in the reciprocal axes of the conventional cell.", "The remaining notes are on the crystal's structure and ground state.", "Nearly all the compounds of Fr from which the hull is built are copies of like elements' compounds, so a missing competing phase is likelier than usual."], "values": {"band_gap_eV": 8.49, "gap_type": "indirect", "valence_top_at": "zone-boundary point k = (0, 1, 0.5)", "conduction_bottom_at": "Γ", "least_direct_gap_eV": 8.7, "least_direct_gap_at": "Γ", "band_gap_with_spin_orbit_eV": 8.12, "least_direct_gap_with_spin_orbit_eV": 8.36}, "structure": {"cell": {"a": 6.999, "b": 11.664, "c": 4.405}, "sites": [["Fr", "2a", 0, 0, 0], ["Y", "4j", 0, 0.3093, 0.5], ["F", "2c", 0.5, 0, 0.5], ["F", "4i", 0, 0.3018, 0], ["F", "8q", 0.1887, 0.1505, 0.5]], "relaxed_in": "r²SCAN", "starting_structure": "a guess, made by putting other elements into another crystal's structure, with its cell estimated from like compounds, by learned potentials and a fit to DFT's volumes"}, "ground_state": {"method": "r²SCAN", "program": "dft", "energy_above_hull_meV_per_atom": 0, "band_gap_eV": 7.27, "band_gap_with_spin_orbit_eV": 7.06, "magnetic_order": "none"}, "notes_on_the_results": {"on_the_method": {"known_error": "In our tests on 19 halides to which it gave over 6 eV, HSE06 was 2 eV narrower than the measured gap on average."}}, "run_times": {"this_property": ["HSE06 single point with band energies, 2 runs (10 atoms): 12 s (45 k-points, bands at 5 k-points) and 12 s (36 k-points, bands at 1 k-point) on 16 vCPUs (Intel Xeon).", "HSE06+SOC single point with band energies (10 atoms, 36 k-points, bands at 1 k-point): 3.3 min on 32 vCPUs (Intel Xeon).", "Together these used 1.9 vCPU-hours."]}}